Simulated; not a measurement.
{"material": "Au₃Cu on ZnSe(110)", "family": "metallic compounds on III–V and II–VI semiconductors", "design": {"semiconductor": "ZnSe", "face": "(110)", "contact": "Au3Cu"}, "name": "Au₃Cu on ZnSe(110)", "semiconductor": "ZnSe", "semiconductor_face": "(110)", "contact": "Au3Cu", "contact_structure": "relaxed from COD 1510492", "contact_space_group": "Pm-3m", "spin": "none, so any magnetic order is left out", "terminating_element": null, "segregated_element": null, "method": "Periodic cells of alternating semiconductor and contact, each with two interfaces and its own orientation of the contact, which takes the strain. The learned potential PET-MAD chose each cell's endings and arrangement. Our DFT code then relaxed all but the semiconductor's middle in r²SCAN (PAW, 480 eV). A barrier joins r²SCAN's Fermi level to the bulk's HSE06 band edges through the electrostatic potential in that middle, with spin–orbit coupling in the valence edge. It and the interface energy are means of the cell's two interfaces. The interface energy is against the bulk semiconductor and the strained contact, whose strain energy is the learned potential's, at the chemical potentials given, which are in the middle of any range that is left free, and against the pure element for any added atoms. That with no reservoir has each cell at the potentials that favour it least, of those that the two crystals allow. A relaxation has settled once its forces are under 0.12 eV/Å and the next step promises under 0.03 eV, or once they are under 0.35 eV/Å and two steps have gained under 0.03 eV.", "check_against_measurements": {"summary": "This method failed its comparison with measurements on such contacts. Against 47 published barriers of cleanly laid contacts on III–V crystals, nearly all pure metals and two on an antimony-covered face, it was 0.30 eV off (root mean square), and 0.19 eV too low on average. The difference between two contacts on one crystal was 0.22 eV off, which is worse than the 0.17 eV of predicting none, though the difference between two semiconductors under one metal did beat that. These compounds, the ordered alloys and interface energies are unchecked. So these values are this method's, and aren't known to be a real contact's.", "properties": {}}, "notes": ["every interface is clean and at 0 K; the search lets the outer 3 to 4 Å of each crystal mix, which for a reactive metal can take up most or all of the contact, as that may be only 11 Å thick", "the search is short and can miss the lowest arrangement, and the barriers have no image lowering or band bending", "the k-mesh is shifted to leave out the zone's centre, so states at a band's very edge aren't sampled; a negative barrier means that the Fermi level lies in the band, and its size is rough", "VASP supplied the band edges' small steps from the k-mesh to the true extrema, and the spin–orbit shift", "the comparison with measurements above has no II–VI crystal; in a separate one, electron barriers on ZnS, ZnTe and CdTe were nearly 0.4 eV too low"], "electron_barrier_eV": 1.08, "hole_barrier_eV": 1.21, "hse06_band_gap_eV": 2.29, "interface_energy_J_per_m2": 0.93, "interface_energy_with_no_reservoir_J_per_m2": 0.94, "values_are": "means over the cells", "cells_without_a_result": 0, "barrier_standard_error_eV": 0.08, "barrier_standard_error_is": "from the 0.14 eV by which such a contact's cells usually scatter", "chemical_potentials_against_the_elements_eV": {"Zn": -0.85, "Se": -0.85, "Au": -0.01, "Cu": -0.05}, "cells": [{"contact_face": "(110)", "contact_strains_percent": [-0.1, -0.1], "area_angstrom2": 45.4, "formula": "Au26Cu10Se26Zn26", "electron_barrier_eV": 1.03, "hole_barrier_eV": 1.26, "interface_energy_J_per_m2": 0.85, "k_mesh": [4, 4, 1], "largest_force_eV_per_angstrom": 0.045, "relaxation_settled": true, "thickest_mixed_layer_angstrom": 0.0, "contact_atoms": 36, "contact_atoms_over_3.6_angstrom_from_the_semiconductors": 24, "structure_from_the_learned_potential": {"lattice_angstrom": [[4.007, 5.667, 0.0], [-4.007, 5.667, 0.0], [0.001, -5.691, 39.228]], "species": ["Cu", "Au", "Au", "Cu", "Au", "Au", "Au", "Au", "Cu", "Cu", "Au", "Au", "Zn", "Zn", "Se", "Se", "Se", "Se", "Zn", "Zn", "Zn", "Zn", "Se", "Se", "Se", "Se", "Zn", "Zn", "Se", "Se", "Zn", "Zn", "Se", "Se", "Zn", "Zn", "Se", "Se", "Zn", "Zn", "Se", "Se", "Zn", "Zn", "Se", "Se", "Zn", "Zn", "Se", "Se", "Zn", "Zn", "Se", "Se", "Zn", "Zn", "Zn", "Zn", "Se", "Se", "Se", "Se", "Zn", "Zn", "Au", "Au", "Cu", "Cu", "Au", "Au", "Au", "Au", "Cu", "Cu", "Au", "Au", "Au", "Au", "Au", "Au", "Cu", "Cu", "Au", "Au", "Au", "Au", "Au", "Au"], "cartesian_positions_angstrom": [[-0.006, 7.845, -16.754], [-0.004, 10.679, -16.759], [-0.004, 5.011, -16.759], [-0.006, 2.177, -16.752], [-2.009, 6.434, -15.271], [-2.012, 3.584, -15.267], [1.997, 6.433, -15.269], [1.999, 3.584, -15.266], [-0.008, 5.109, -14.122], [-0.006, 10.78, -14.121], [-0.006, 2.114, -13.926], [-0.006, 7.778, -13.923], [2.001, 8.466, -12.143], [-2.006, 8.466, -12.143], [-0.003, 9.939, -11.932], [-0.003, 4.272, -11.931], [2.003, 7.085, -10.07], [-2.004, 7.085, -10.071], [0.002, 5.707, -9.92], [0.001, 11.374, -9.92], [2.004, 8.484, -8.031], [-2.003, 8.484, -8.031], [0.0, 4.232, -7.995], [-0.0, 9.899, -7.996], [-2.004, 7.084, -6.011], [2.004, 7.084, -6.011], [0.0, 0.0, -6.011], [0.0, 5.667, -6.011], [0.0, 9.918, -4.007], [0.0, 4.25, -4.007], [-2.004, 8.501, -4.007], [-2.004, 2.834, -4.007], [-2.004, 7.084, -2.004], [2.004, 7.084, -2.004], [0.0, 0.0, -2.004], [0.0, 5.667, -2.004], [0.0, 9.918, 0.0], [0.0, 4.25, 0.0], [-2.004, 8.501, 0.0], [-2.004, 2.834, 0.0], [-2.004, 7.084, 2.004], [2.004, 7.084, 2.004], [0.0, 0.0, 2.004], [0.0, 5.667, 2.004], [0.0, 9.918, 4.007], [0.0, 4.25, 4.007], [2.004, 2.834, 4.007], [-2.004, 2.834, 4.007], [-2.004, 7.084, 6.011], [2.004, 7.084, 6.011], [0.0, 0.0, 6.011], [0.0, 5.667, 6.011], [-0.0, 4.231, 7.995], [0.0, 9.899, 7.996], [2.004, 8.484, 8.031], [-2.003, 8.484, 8.031], [0.003, 5.705, 9.92], [0.003, 11.373, 9.92], [2.005, 7.083, 10.069], [-2.001, 7.083, 10.069], [0.001, 4.26, 11.926], [0.001, 9.929, 11.927], [-2.002, 8.458, 12.142], [2.005, 8.457, 12.143], [-0.001, 7.769, 13.917], [-0.001, 2.106, 13.922], [-0.003, 5.1, 14.114], [-0.004, 10.771, 14.113], [-2.005, 6.422, 15.264], [-2.008, 3.574, 15.259], [2.004, 3.574, 15.259], [2.001, 6.423, 15.265], [-0.003, 2.162, 16.748], [-0.003, 7.83, 16.749], [-0.002, 4.995, 16.753], [-0.002, 10.664, 16.754], [-2.006, 6.407, 18.176], [2.001, 3.571, 18.174], [2.001, 6.407, 18.176], [-2.006, 3.571, 18.174], [-0.003, 10.651, 19.613], [-0.003, 4.984, 19.612], [-0.002, 2.152, 19.612], [-0.002, 7.82, 19.612], [-2.007, 3.567, 21.048], [-2.007, 6.402, 21.046], [2.001, 3.567, 21.048], [2.001, 6.402, 21.045]]}, "structure_relaxed_in_r2scan": {"lattice_angstrom": [[4.007, 5.667, 0.0], [-4.007, 5.667, 0.0], [-0.0, -5.676, 39.116]], "species": ["Cu", "Au", "Au", "Cu", "Au", "Au", "Au", "Au", "Cu", "Cu", "Au", "Au", "Zn", "Zn", "Se", "Se", "Se", "Se", "Zn", "Zn", "Zn", "Zn", "Se", "Se", "Se", "Se", "Zn", "Zn", "Se", "Se", "Zn", "Zn", "Se", "Se", "Zn", "Zn", "Se", "Se", "Zn", "Zn", "Se", "Se", "Zn", "Zn", "Se", "Se", "Zn", "Zn", "Se", "Se", "Zn", "Zn", "Se", "Se", "Zn", "Zn", "Zn", "Zn", "Se", "Se", "Se", "Se", "Zn", "Zn", "Au", "Au", "Cu", "Cu", "Au", "Au", "Au", "Au", "Cu", "Cu", "Au", "Au", "Au", "Au", "Au", "Au", "Cu", "Cu", "Au", "Au", "Au", "Au", "Au", "Au"], "cartesian_positions_angstrom": [[-0.005, 7.835, -16.778], [-0.005, 10.66, -16.738], [-0.005, 4.993, -16.738], [-0.005, 2.168, -16.777], [-2.008, 6.426, -15.253], [-2.009, 3.589, -15.199], [1.999, 6.426, -15.252], [1.999, 3.589, -15.199], [-0.005, 5.111, -14.108], [-0.005, 10.78, -14.108], [-0.005, 2.1, -13.93], [-0.005, 7.766, -13.929], [1.999, 8.465, -12.194], [-2.008, 8.465, -12.194], [-0.004, 9.931, -11.926], [-0.004, 4.263, -11.926], [2.002, 7.098, -10.073], [-2.005, 7.098, -10.073], [-0.001, 5.713, -9.933], [-0.001, 11.38, -9.933], [2.003, 8.486, -8.046], [-2.005, 8.486, -8.046], [-0.001, 4.24, -7.993], [-0.001, 9.907, -7.993], [-2.004, 7.084, -6.011], [2.004, 7.084, -6.011], [0.0, 0.0, -6.011], [0.0, 5.667, -6.011], [0.0, 9.918, -4.007], [0.0, 4.25, -4.007], [-2.004, 8.501, -4.007], [-2.004, 2.834, -4.007], [-2.004, 7.084, -2.004], [2.004, 7.084, -2.004], [0.0, 0.0, -2.004], [0.0, 5.667, -2.004], [0.0, 9.918, 0.0], [0.0, 4.25, 0.0], [-2.004, 8.501, 0.0], [-2.004, 2.834, 0.0], [-2.004, 7.084, 2.004], [2.004, 7.084, 2.004], [0.0, 0.0, 2.004], [0.0, 5.667, 2.004], [0.0, 9.918, 4.007], [0.0, 4.25, 4.007], [2.004, 2.834, 4.007], [-2.004, 2.834, 4.007], [-2.004, 7.084, 6.011], [2.004, 7.084, 6.011], [0.0, 0.0, 6.011], [0.0, 5.667, 6.011], [-0.0, 4.238, 7.994], [-0.0, 9.905, 7.994], [2.003, 8.484, 8.048], [-2.004, 8.484, 8.048], [-0.0, 5.708, 9.937], [-0.0, 11.375, 9.937], [2.003, 7.095, 10.075], [-2.004, 7.095, 10.075], [-0.002, 4.259, 11.932], [-0.002, 9.927, 11.933], [-2.006, 8.46, 12.198], [2.001, 8.46, 12.198], [-0.004, 7.757, 13.938], [-0.004, 2.092, 13.94], [-0.004, 5.102, 14.119], [-0.004, 10.771, 14.119], [-2.007, 6.417, 15.266], [-2.009, 3.579, 15.213], [2.001, 3.579, 15.213], [2.0, 6.417, 15.266], [-0.004, 2.158, 16.793], [-0.004, 7.825, 16.793], [-0.004, 4.982, 16.753], [-0.004, 10.65, 16.753], [-2.008, 6.404, 18.157], [1.999, 3.569, 18.107], [1.999, 6.404, 18.157], [-2.008, 3.569, 18.107], [-0.005, 10.637, 19.57], [-0.005, 4.97, 19.57], [-0.005, 2.164, 19.57], [-0.005, 7.831, 19.57], [-2.009, 3.568, 21.032], [-2.009, 6.404, 20.981], [1.998, 3.568, 21.032], [1.998, 6.404, 20.981]]}}, {"contact_face": "(110)", "contact_strains_percent": [-0.1, -0.1], "area_angstrom2": 68.1, "formula": "Au46Cu13Se39Zn39", "electron_barrier_eV": 1.08, "hole_barrier_eV": 1.21, "interface_energy_J_per_m2": 0.98, "k_mesh": [4, 4, 1], "largest_force_eV_per_angstrom": 0.041, "relaxation_settled": true, "thickest_mixed_layer_angstrom": 0.0, "contact_atoms": 59, "contact_atoms_over_3.6_angstrom_from_the_semiconductors": 42, "structure_from_the_learned_potential": {"lattice_angstrom": [[4.007, 5.667, 0.0], [-8.015, 5.667, 0.0], [1.589, -1.249, 40.752]], "species": ["Au", "Au", "Cu", "Au", "Cu", "Cu", "Au", "Au", "Au", "Au", "Au", "Au", "Cu", "Au", "Au", "Au", "Zn", "Zn", "Se", "Se", "Se", "Zn", "Se", "Zn", "Se", "Se", "Zn", "Zn", "Zn", "Zn", "Zn", "Se", "Se", "Se", "Se", "Se", "Se", "Zn", "Zn", "Zn", "Se", "Se", "Se", "Zn", "Zn", "Zn", "Se", "Se", "Se", "Zn", "Zn", "Zn", "Se", "Se", "Se", "Zn", "Zn", "Zn", "Se", "Se", "Se", "Zn", "Zn", "Zn", "Se", "Se", "Se", "Zn", "Zn", "Zn", "Se", "Se", "Se", "Zn", "Zn", "Zn", "Se", "Se", "Se", "Zn", "Zn", "Zn", "Zn", "Zn", "Zn", "Se", "Se", "Se", "Se", "Zn", "Se", "Se", "Zn", "Zn", "Au", "Au", "Au", "Au", "Au", "Au", "Au", "Cu", "Au", "Au", "Cu", "Au", "Cu", "Au", "Au", "Au", "Au", "Au", "Au", "Cu", "Cu", "Cu", "Au", "Au", "Au", "Au", "Au", "Au", "Au", "Au", "Au", "Cu", "Cu", "Cu", "Au", "Au", "Au", "Au", "Au", "Au", "Au", "Au", "Au"], "cartesian_positions_angstrom": [[-6.378, 7.142, -16.56], [0.217, 5.339, -16.417], [-3.696, 8.05, -16.406], [-0.973, 9.045, -16.352], [2.946, 6.25, -16.413], [-2.365, 4.374, -16.356], [-3.083, 10.419, -15.142], [2.243, 3.898, -15.102], [-0.492, 3.011, -14.973], [-4.229, 5.612, -14.87], [0.972, 7.753, -14.807], [-1.663, 6.768, -14.725], [0.364, 5.42, -13.803], [-3.816, 8.063, -13.662], [-6.419, 7.102, -13.728], [2.93, 6.281, -13.563], [-1.666, 8.208, -12.298], [-2.044, 2.77, -12.244], [-3.998, 4.274, -12.278], [-4.052, 10.141, -11.96], [-0.072, 4.24, -11.863], [-5.996, 8.686, -11.736], [-2.032, 7.088, -10.114], [-3.976, 5.55, -10.156], [1.964, 7.133, -10.064], [-5.956, 7.036, -9.966], [-0.02, 5.716, -9.92], [-4.036, 11.442, -9.855], [-1.991, 8.48, -8.055], [-2.022, 2.838, -8.022], [-6.0, 8.502, -7.992], [-4.013, 4.256, -8.055], [-3.999, 9.902, -7.987], [-0.001, 4.236, -7.986], [-2.004, 7.084, -6.011], [-6.011, 7.084, -6.011], [-2.004, 1.417, -6.011], [-4.007, 5.667, -6.011], [-8.014, 5.667, -6.011], [0.0, 5.667, -6.011], [-4.007, 4.25, -4.007], [-4.007, 9.918, -4.007], [0.0, 4.25, -4.007], [-2.004, 8.501, -4.007], [-6.011, 8.501, -4.007], [-2.004, 2.834, -4.007], [-2.004, 7.084, -2.004], [-6.011, 7.084, -2.004], [-2.004, 1.417, -2.004], [-4.007, 5.667, -2.004], [-8.014, 5.667, -2.004], [0.0, 5.667, -2.004], [-4.007, 4.25, 0.0], [-4.007, 9.918, 0.0], [0.0, 4.25, 0.0], [-2.004, 8.501, 0.0], [-6.011, 8.501, 0.0], [-2.004, 2.834, 0.0], [-2.004, 7.084, 2.004], [-6.011, 7.084, 2.004], [-2.004, 1.417, 2.004], [-4.007, 5.667, 2.004], [-8.014, 5.667, 2.004], [0.0, 5.667, 2.004], [-4.007, 4.25, 4.007], [-4.007, 9.918, 4.007], [0.0, 4.25, 4.007], [-2.004, 8.501, 4.007], [-6.011, 8.501, 4.007], [-2.004, 2.834, 4.007], [-2.004, 7.084, 6.011], [-6.011, 7.084, 6.011], [-2.004, 1.417, 6.011], [-4.007, 5.667, 6.011], [-8.014, 5.667, 6.011], [0.0, 5.667, 6.011], [-4.005, 4.223, 7.983], [-3.998, 9.901, 7.995], [-0.006, 4.26, 8.034], [-6.014, 8.513, 8.004], [-2.002, 8.479, 8.022], [-1.992, 2.818, 8.041], [-4.005, 5.713, 9.91], [-4.021, 11.35, 9.948], [0.037, 5.643, 10.064], [-6.011, 7.091, 10.011], [-1.994, 7.062, 10.055], [2.009, 7.094, 10.09], [-3.901, 4.05, 11.771], [-2.16, 8.682, 11.863], [-4.069, 10.126, 12.056], [0.088, 4.224, 12.066], [-5.878, 8.46, 12.07], [-1.762, 2.597, 12.293], [-4.798, 5.989, 13.152], [2.533, 6.583, 14.234], [-0.005, 5.484, 14.302], [-2.761, 4.292, 14.356], [-4.167, 8.336, 14.377], [-6.778, 7.417, 14.341], [-1.449, 9.116, 14.418], [0.564, 7.725, 15.698], [-2.134, 6.793, 15.69], [-3.489, 10.672, 15.733], [1.906, 4.082, 15.785], [-0.716, 3.102, 15.801], [-4.789, 5.917, 15.813], [-0.093, 5.481, 17.136], [-2.779, 4.487, 17.163], [2.576, 6.378, 17.177], [-4.11, 8.286, 17.199], [-6.791, 7.33, 17.218], [-1.456, 9.204, 17.204], [-0.773, 3.095, 18.635], [-2.112, 6.848, 18.602], [-3.446, 10.65, 18.636], [1.891, 4.036, 18.634], [0.583, 7.809, 18.604], [-4.776, 5.914, 18.61], [2.566, 6.401, 20.06], [-6.774, 7.335, 20.066], [-2.78, 4.491, 20.051], [-0.119, 5.454, 20.011], [-4.104, 8.285, 20.026], [-1.446, 9.214, 20.028], [0.577, 7.804, 21.465], [-4.777, 5.906, 21.457], [1.886, 4.061, 21.487], [-0.76, 3.105, 21.476], [-2.126, 6.834, 21.473], [-3.446, 10.65, 21.496], [-0.11, 5.502, 22.93], [2.569, 6.409, 22.946], [-1.395, 9.164, 22.831], [-2.72, 4.475, 22.969], [-6.81, 7.36, 22.911], [-4.146, 8.304, 22.846]]}, "structure_relaxed_in_r2scan": {"lattice_angstrom": [[4.007, 5.667, 0.0], [-8.015, 5.667, 0.0], [1.584, -1.26, 40.713]], "species": ["Au", "Au", "Cu", "Au", "Cu", "Cu", "Au", "Au", "Au", "Au", "Au", "Au", "Cu", "Au", "Au", "Au", "Zn", "Zn", "Se", "Se", "Se", "Zn", "Se", "Zn", "Se", "Se", "Zn", "Zn", "Zn", "Zn", "Zn", "Se", "Se", "Se", "Se", "Se", "Se", "Zn", "Zn", "Zn", "Se", "Se", "Se", "Zn", "Zn", "Zn", "Se", "Se", "Se", "Zn", "Zn", "Zn", "Se", "Se", "Se", "Zn", "Zn", "Zn", "Se", "Se", "Se", "Zn", "Zn", "Zn", "Se", "Se", "Se", "Zn", "Zn", "Zn", "Se", "Se", "Se", "Zn", "Zn", "Zn", "Se", "Se", "Se", "Zn", "Zn", "Zn", "Zn", "Zn", "Zn", "Se", "Se", "Se", "Se", "Zn", "Se", "Se", "Zn", "Zn", "Au", "Au", "Au", "Au", "Au", "Au", "Au", "Cu", "Au", "Au", "Cu", "Au", "Cu", "Au", "Au", "Au", "Au", "Au", "Au", "Cu", "Cu", "Cu", "Au", "Au", "Au", "Au", "Au", "Au", "Au", "Au", "Au", "Cu", "Cu", "Cu", "Au", "Au", "Au", "Au", "Au", "Au", "Au", "Au", "Au"], "cartesian_positions_angstrom": [[-6.373, 7.157, -16.554], [0.198, 5.338, -16.398], [-3.681, 8.059, -16.406], [-0.96, 9.046, -16.353], [2.941, 6.241, -16.403], [-2.361, 4.358, -16.35], [-3.083, 10.431, -15.144], [2.244, 3.905, -15.082], [-0.477, 3.012, -14.949], [-4.213, 5.581, -14.845], [0.995, 7.73, -14.828], [-1.649, 6.78, -14.719], [0.37, 5.415, -13.778], [-3.809, 8.076, -13.685], [-6.397, 7.1, -13.732], [2.963, 6.253, -13.568], [-1.646, 8.159, -12.353], [-2.042, 2.733, -12.295], [-4.002, 4.258, -12.288], [-4.075, 10.122, -11.904], [-0.091, 4.221, -11.853], [-6.013, 8.683, -11.737], [-2.038, 7.091, -10.121], [-3.981, 5.547, -10.176], [1.952, 7.141, -10.05], [-5.966, 7.038, -9.951], [-0.029, 5.717, -9.921], [-4.049, 11.448, -9.846], [-1.991, 8.478, -8.068], [-2.03, 2.841, -8.025], [-6.0, 8.505, -7.994], [-4.017, 4.263, -8.053], [-3.999, 9.903, -7.973], [-0.003, 4.235, -7.979], [-2.004, 7.084, -6.011], [-6.011, 7.084, -6.011], [-2.004, 1.417, -6.011], [-4.007, 5.667, -6.011], [-8.014, 5.667, -6.011], [0.0, 5.667, -6.011], [-4.007, 4.25, -4.007], [-4.007, 9.918, -4.007], [0.0, 4.25, -4.007], [-2.004, 8.501, -4.007], [-6.011, 8.501, -4.007], [-2.004, 2.834, -4.007], [-2.004, 7.084, -2.004], [-6.011, 7.084, -2.004], [-2.004, 1.417, -2.004], [-4.007, 5.667, -2.004], [-8.014, 5.667, -2.004], [0.0, 5.667, -2.004], [-4.007, 4.25, 0.0], [-4.007, 9.918, 0.0], [0.0, 4.25, 0.0], [-2.004, 8.501, 0.0], [-6.011, 8.501, 0.0], [-2.004, 2.834, 0.0], [-2.004, 7.084, 2.004], [-6.011, 7.084, 2.004], [-2.004, 1.417, 2.004], [-4.007, 5.667, 2.004], [-8.014, 5.667, 2.004], [0.0, 5.667, 2.004], [-4.007, 4.25, 4.007], [-4.007, 9.918, 4.007], [0.0, 4.25, 4.007], [-2.004, 8.501, 4.007], [-6.011, 8.501, 4.007], [-2.004, 2.834, 4.007], [-2.004, 7.084, 6.011], [-6.011, 7.084, 6.011], [-2.004, 1.417, 6.011], [-4.007, 5.667, 6.011], [-8.014, 5.667, 6.011], [0.0, 5.667, 6.011], [-4.007, 4.227, 7.971], [-4.002, 9.904, 7.99], [-0.009, 4.272, 8.032], [-6.025, 8.521, 8.002], [-2.004, 8.479, 8.032], [-1.993, 2.822, 8.046], [-4.02, 5.724, 9.895], [-4.035, 11.354, 9.95], [0.031, 5.651, 10.078], [-6.024, 7.101, 9.988], [-2.007, 7.078, 10.065], [1.999, 7.111, 10.082], [-3.919, 4.079, 11.748], [-2.163, 8.694, 11.899], [-4.089, 10.126, 12.049], [0.079, 4.219, 12.061], [-5.878, 8.434, 12.094], [-1.768, 2.606, 12.325], [-4.794, 5.974, 13.179], [2.546, 6.577, 14.228], [-0.017, 5.518, 14.286], [-2.768, 4.283, 14.4], [-4.144, 8.321, 14.39], [-6.763, 7.412, 14.358], [-1.442, 9.082, 14.426], [0.548, 7.713, 15.725], [-2.142, 6.778, 15.724], [-3.474, 10.671, 15.768], [1.914, 4.089, 15.786], [-0.707, 3.11, 15.787], [-4.794, 5.902, 15.859], [-0.1, 5.468, 17.148], [-2.776, 4.489, 17.202], [2.561, 6.381, 17.168], [-4.109, 8.292, 17.213], [-6.802, 7.34, 17.215], [-1.444, 9.206, 17.208], [-0.785, 3.098, 18.618], [-2.113, 6.846, 18.604], [-3.449, 10.649, 18.63], [1.872, 4.036, 18.635], [0.582, 7.804, 18.613], [-4.782, 5.919, 18.613], [2.572, 6.401, 20.034], [-6.784, 7.334, 20.052], [-2.792, 4.488, 20.064], [-0.127, 5.462, 20.026], [-4.125, 8.296, 20.029], [-1.454, 9.202, 20.019], [0.568, 7.787, 21.448], [-4.779, 5.91, 21.452], [1.88, 4.071, 21.48], [-0.772, 3.098, 21.469], [-2.156, 6.83, 21.476], [-3.431, 10.66, 21.478], [-0.119, 5.502, 22.903], [2.571, 6.384, 22.911], [-1.388, 9.156, 22.815], [-2.724, 4.466, 22.966], [-6.814, 7.367, 22.9], [-4.156, 8.327, 22.846]]}}, {"contact_face": "(100)", "contact_strains_percent": [6.0, -0.1], "area_angstrom2": 68.1, "formula": "Au44Cu12Se39Zn39", "electron_barrier_eV": 1.13, "hole_barrier_eV": 1.16, "interface_energy_J_per_m2": 0.96, "k_mesh": [6, 2, 1], "largest_force_eV_per_angstrom": 0.052, "relaxation_settled": true, "thickest_mixed_layer_angstrom": 0.0, "contact_atoms": 56, "contact_atoms_over_3.6_angstrom_from_the_semiconductors": 40, "structure_from_the_learned_potential": {"lattice_angstrom": [[0.0, 5.667, 0.0], [-12.022, 0.0, 0.0], [-5.039, -2.856, 40.28]], "species": ["Au", "Au", "Au", "Cu", "Cu", "Au", "Cu", "Cu", "Au", "Au", "Au", "Au", "Au", "Au", "Au", "Au", "Zn", "Zn", "Zn", "Se", "Se", "Se", "Se", "Se", "Se", "Zn", "Zn", "Zn", "Zn", "Zn", "Zn", "Se", "Se", "Se", "Se", "Se", "Se", "Zn", "Zn", "Zn", "Se", "Se", "Se", "Zn", "Zn", "Zn", "Se", "Se", "Se", "Zn", "Zn", "Zn", "Se", "Se", "Se", "Zn", "Zn", "Zn", "Se", "Se", "Se", "Zn", "Zn", "Zn", "Se", "Se", "Se", "Zn", "Zn", "Zn", "Se", "Se", "Se", "Zn", "Zn", "Zn", "Se", "Se", "Se", "Zn", "Zn", "Zn", "Zn", "Zn", "Zn", "Se", "Se", "Se", "Se", "Se", "Se", "Zn", "Zn", "Zn", "Au", "Au", "Au", "Au", "Au", "Au", "Au", "Au", "Cu", "Cu", "Au", "Cu", "Cu", "Au", "Au", "Au", "Au", "Au", "Au", "Au", "Au", "Au", "Au", "Au", "Cu", "Au", "Cu", "Au", "Cu", "Au", "Cu", "Au", "Au", "Au", "Au", "Au", "Au", "Au", "Au", "Au"], "cartesian_positions_angstrom": [[-3.993, 0.609, -16.3], [-0.93, 3.468, -16.289], [-7.035, 3.474, -16.289], [-3.988, 3.411, -16.266], [-7.022, 0.598, -16.263], [-9.987, 0.569, -16.274], [-9.996, 3.498, -16.256], [-0.936, 0.599, -16.26], [-2.474, 4.808, -14.429], [-2.4, 1.94, -14.408], [-5.578, 1.942, -14.402], [-5.498, 4.811, -14.415], [-8.569, 2.141, -14.336], [-11.428, 2.125, -14.337], [-11.502, 5.028, -14.317], [-8.474, 5.044, -14.312], [-10.018, 2.738, -12.081], [-2.007, 2.887, -12.023], [-6.008, 2.883, -12.016], [-4.009, 4.341, -12.046], [-8.048, 4.219, -11.907], [-11.988, 4.223, -11.913], [-2.003, 1.416, -10.056], [-6.01, 1.413, -10.051], [-10.017, 1.4, -10.028], [-4.005, 5.687, -9.998], [-12.012, 5.689, -9.955], [-8.022, 5.688, -9.952], [-2.01, 2.823, -8.024], [-6.002, 2.824, -8.022], [-10.018, 2.832, -8.02], [-4.006, 4.251, -8.023], [-0.007, 4.238, -8.0], [-8.007, 4.237, -7.998], [-2.004, 1.417, -6.011], [-10.018, 1.417, -6.011], [-6.011, 1.417, -6.011], [0.0, 0.0, -6.011], [-8.014, 0.0, -6.011], [-4.007, 0.0, -6.011], [0.0, 4.25, -4.007], [-8.014, 4.25, -4.007], [-4.007, 4.25, -4.007], [-10.018, 2.834, -4.007], [-6.011, 2.834, -4.007], [-2.004, 2.834, -4.007], [-10.018, 1.417, -2.004], [-6.011, 1.417, -2.004], [-2.004, 1.417, -2.004], [-8.014, 0.0, -2.004], [-4.007, 0.0, -2.004], [0.0, 0.0, -2.004], [-8.014, 4.25, 0.0], [-4.007, 4.25, 0.0], [0.0, 4.25, 0.0], [-6.011, 2.834, 0.0], [-2.004, 2.834, 0.0], [-10.018, 2.834, 0.0], [-6.011, 1.417, 2.004], [-2.004, 1.417, 2.004], [-10.018, 1.417, 2.004], [-4.007, 0.0, 2.004], [0.0, 0.0, 2.004], [-8.014, 0.0, 2.004], [-4.007, 4.25, 4.007], [0.0, 4.25, 4.007], [-8.014, 4.25, 4.007], [-2.004, 2.834, 4.007], [-10.018, 2.834, 4.007], [-6.011, 2.834, 4.007], [-2.004, 1.417, 6.011], [-10.018, 1.417, 6.011], [-6.011, 1.417, 6.011], [0.0, 0.0, 6.011], [-8.014, 0.0, 6.011], [-4.007, 0.0, 6.011], [-8.022, 4.235, 7.997], [-3.999, 4.236, 7.998], [-0.0, 4.248, 8.022], [-6.01, 2.83, 8.02], [-10.026, 2.822, 8.023], [-1.995, 2.821, 8.024], [-8.003, 5.687, 9.949], [-4.015, 5.687, 9.951], [-12.019, 5.684, 9.998], [-6.01, 1.397, 10.026], [-10.018, 1.409, 10.051], [-2.002, 1.409, 10.053], [-7.98, 4.214, 11.902], [-4.041, 4.213, 11.904], [0.001, 4.33, 12.042], [-10.019, 2.88, 12.013], [-2.002, 2.877, 12.018], [-6.011, 2.732, 12.081], [-4.506, 5.016, 14.306], [-7.525, 5.014, 14.306], [-7.448, 2.113, 14.323], [-4.582, 2.115, 14.326], [-10.509, 4.789, 14.41], [-1.52, 4.794, 14.414], [-10.437, 1.923, 14.392], [-1.589, 1.927, 14.399], [-8.98, 0.58, 16.25], [-3.05, 0.584, 16.25], [-6.018, 0.55, 16.266], [-6.02, 3.476, 16.248], [-12.021, 3.393, 16.255], [-8.972, 3.451, 16.28], [-3.059, 3.455, 16.282], [-12.021, 0.589, 16.289], [-10.507, 1.999, 18.188], [-7.507, 2.007, 18.183], [-7.516, 4.844, 18.239], [-4.519, 4.848, 18.233], [-4.528, 2.012, 18.179], [-1.519, 2.002, 18.183], [-1.505, 4.832, 18.207], [-10.52, 4.828, 18.216], [-9.021, 0.583, 20.142], [-9.019, 3.414, 20.142], [-6.016, 3.427, 20.146], [-6.014, 0.596, 20.144], [-3.01, 0.593, 20.124], [-3.011, 3.429, 20.129], [-12.027, 3.416, 20.125], [-12.028, 0.581, 20.127], [-10.527, 1.993, 22.051], [-7.521, 1.996, 22.064], [-7.509, 4.834, 22.086], [-4.498, 4.842, 22.093], [-4.506, 2.012, 22.04], [-1.508, 2.009, 22.031], [-1.517, 4.84, 22.088], [-10.542, 4.831, 22.08]]}, "structure_relaxed_in_r2scan": {"lattice_angstrom": [[0.0, 5.667, 0.0], [-12.022, 0.0, 0.0], [-5.001, -2.835, 40.175]], "species": ["Au", "Au", "Au", "Cu", "Cu", "Au", "Cu", "Cu", "Au", "Au", "Au", "Au", "Au", "Au", "Au", "Au", "Zn", "Zn", "Zn", "Se", "Se", "Se", "Se", "Se", "Se", "Zn", "Zn", "Zn", "Zn", "Zn", "Zn", "Se", "Se", "Se", "Se", "Se", "Se", "Zn", "Zn", "Zn", "Se", "Se", "Se", "Zn", "Zn", "Zn", "Se", "Se", "Se", "Zn", "Zn", "Zn", "Se", "Se", "Se", "Zn", "Zn", "Zn", "Se", "Se", "Se", "Zn", "Zn", "Zn", "Se", "Se", "Se", "Zn", "Zn", "Zn", "Se", "Se", "Se", "Zn", "Zn", "Zn", "Se", "Se", "Se", "Zn", "Zn", "Zn", "Zn", "Zn", "Zn", "Se", "Se", "Se", "Se", "Se", "Se", "Zn", "Zn", "Zn", "Au", "Au", "Au", "Au", "Au", "Au", "Au", "Au", "Cu", "Cu", "Au", "Cu", "Cu", "Au", "Au", "Au", "Au", "Au", "Au", "Au", "Au", "Au", "Au", "Au", "Cu", "Au", "Cu", "Au", "Cu", "Au", "Cu", "Au", "Au", "Au", "Au", "Au", "Au", "Au", "Au", "Au"], "cartesian_positions_angstrom": [[-4.015, 0.561, -16.26], [-0.935, 3.441, -16.254], [-7.065, 3.453, -16.26], [-4.011, 3.386, -16.236], [-7.052, 0.571, -16.253], [-9.994, 0.565, -16.243], [-10.003, 3.478, -16.221], [-0.942, 0.571, -16.254], [-2.478, 4.775, -14.407], [-2.415, 1.91, -14.414], [-5.581, 1.914, -14.409], [-5.517, 4.771, -14.402], [-8.564, 2.097, -14.328], [-11.451, 2.093, -14.327], [-11.532, 4.999, -14.304], [-8.493, 4.997, -14.294], [-9.998, 2.723, -12.126], [-1.985, 2.885, -12.071], [-5.986, 2.896, -12.065], [-3.982, 4.353, -12.011], [-8.034, 4.227, -11.89], [-11.962, 4.223, -11.897], [-1.987, 1.44, -10.062], [-6.001, 1.44, -10.064], [-10.006, 1.422, -10.027], [-3.994, 5.716, -10.0], [-12.002, 5.708, -9.963], [-8.011, 5.711, -9.959], [-2.005, 2.831, -8.033], [-5.998, 2.831, -8.033], [-10.013, 2.844, -8.024], [-4.002, 4.258, -8.019], [-0.001, 4.248, -7.997], [-8.002, 4.247, -7.995], [-2.004, 1.417, -6.011], [-10.018, 1.417, -6.011], [-6.011, 1.417, -6.011], [0.0, 0.0, -6.011], [-8.014, 0.0, -6.011], [-4.007, 0.0, -6.011], [0.0, 4.25, -4.007], [-8.014, 4.25, -4.007], [-4.007, 4.25, -4.007], [-10.018, 2.834, -4.007], [-6.011, 2.834, -4.007], [-2.004, 2.834, -4.007], [-10.018, 1.417, -2.004], [-6.011, 1.417, -2.004], [-2.004, 1.417, -2.004], [-8.014, 0.0, -2.004], [-4.007, 0.0, -2.004], [0.0, 0.0, -2.004], [-8.014, 4.25, 0.0], [-4.007, 4.25, 0.0], [0.0, 4.25, 0.0], [-6.011, 2.834, 0.0], [-2.004, 2.834, 0.0], [-10.018, 2.834, 0.0], [-6.011, 1.417, 2.004], [-2.004, 1.417, 2.004], [-10.018, 1.417, 2.004], [-4.007, 0.0, 2.004], [0.0, 0.0, 2.004], [-8.014, 0.0, 2.004], [-4.007, 4.25, 4.007], [0.0, 4.25, 4.007], [-8.014, 4.25, 4.007], [-2.004, 2.834, 4.007], [-10.018, 2.834, 4.007], [-6.011, 2.834, 4.007], [-2.004, 1.417, 6.011], [-10.018, 1.417, 6.011], [-6.011, 1.417, 6.011], [0.0, 0.0, 6.011], [-8.014, 0.0, 6.011], [-4.007, 0.0, 6.011], [-8.025, 4.246, 7.997], [-4.004, 4.246, 7.998], [-0.003, 4.257, 8.02], [-6.014, 2.842, 8.027], [-10.029, 2.829, 8.036], [-2.0, 2.829, 8.036], [-8.014, 5.707, 9.965], [-4.024, 5.705, 9.967], [-12.03, 5.712, 10.005], [-6.019, 1.42, 10.031], [-10.024, 1.439, 10.07], [-2.016, 1.436, 10.066], [-7.991, 4.224, 11.9], [-4.063, 4.22, 11.904], [-0.022, 4.35, 12.018], [-10.04, 2.894, 12.075], [-2.018, 2.88, 12.077], [-6.026, 2.719, 12.134], [-4.482, 4.994, 14.315], [-7.519, 4.984, 14.308], [-7.452, 2.086, 14.342], [-4.566, 2.088, 14.338], [-10.5, 4.764, 14.419], [-1.518, 4.767, 14.418], [-10.436, 1.907, 14.423], [-1.583, 1.905, 14.424], [-8.963, 0.563, 16.267], [-3.055, 0.566, 16.268], [-6.022, 0.557, 16.26], [-6.016, 3.47, 16.236], [-12.01, 3.379, 16.25], [-8.952, 3.445, 16.278], [-3.064, 3.437, 16.271], [-12.007, 0.554, 16.276], [-10.501, 1.991, 18.17], [-7.5, 2.006, 18.177], [-7.504, 4.843, 18.231], [-4.516, 4.845, 18.207], [-4.522, 2.008, 18.169], [-1.502, 1.993, 18.161], [-1.496, 4.816, 18.177], [-10.512, 4.814, 18.201], [-9.012, 0.573, 20.113], [-9.001, 3.406, 20.114], [-6.004, 3.422, 20.116], [-5.996, 0.595, 20.117], [-3.001, 0.589, 20.086], [-3.008, 3.429, 20.084], [-12.015, 3.408, 20.088], [-12.025, 0.574, 20.085], [-10.513, 1.982, 21.996], [-7.508, 1.984, 22.022], [-7.501, 4.828, 22.037], [-4.481, 4.843, 22.029], [-4.486, 2.014, 21.993], [-1.499, 2.013, 21.968], [-1.502, 4.844, 22.021], [-10.524, 4.826, 22.026]]}}], "notes_on_the_results": {"notes": ["the calculated gap is 0.2 to 0.4 eV narrower than the measured one"]}, "run_times": ["structure search with the learned potential PET-MAD, 3 runs (88 to 137 atoms): 495 to 716 s each on 16 vCPUs (AMD EPYC).", "r²SCAN relaxation in our DFT code, 3 runs (88 to 137 atoms): 101 to 300 s each on 16 vCPUs (AMD EPYC, Intel Xeon).", "r²SCAN single point in our DFT code (88 atoms): 327 s on 16 vCPUs (AMD EPYC).", "r²SCAN single point in our DFT code (137 atoms): 191 s on 60 vCPUs (AMD EPYC).", "r²SCAN single point in our DFT code (134 atoms): 235 s on 16 vCPUs (AMD EPYC)."]}